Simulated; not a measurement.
{"material": "amorphous Ta₅₃Si₂₅Hf₂₂ oxide", "family": "optical oxide films and glasses", "design": {"base": "Ta", "second": "Si", "second_percent": 25, "third": "Hf", "third_percent": 22, "fourth": null, "fourth_percent": 0}, "nominal_atomic_percent": {"Hf": 6.74, "O": 69.37, "Si": 7.66, "Ta": 16.23}, "method": "One cell of this glass, which learned potentials quenched from the melt and DFT then relaxed. One cell's values scatter about the glass's. Springs kept the hot anions from pairing. So fast a quench leaves more disorder than a real glass has, and the composition may really crystallise or unmix. VASP then calculated the cells in r²SCAN+rVV10 at one k-point, without spin. A cell counts as relaxed if no force is over 0.15 eV/Å. A learned potential proposes how the ions follow a strain or a field, and directions in which it slides are pinned. That can leave one cell's modulus a fifth too high. The moduli are Voigt's averages, an upper bound. Neighbours are counted within 1.32 times the cation's usual distance to its three nearest anions, and their means are over the cations. The mean bond length averages each kind of bond's median. The formation energy is from the elements' crystals and molecules, whose runs had their own cutoff and k-meshes, with no correction. The electrons' responses are plain r²SCAN's. The spectrum is of independent electrons on a finer mesh, with the empty bands raised by HSE06's shift. Tauc's line is fitted where α is 30,000 to 200,000 per cm, and no gap is given where it ends well below the cells' lowest transitions. The index is at 633 nm, from ε∞ in a finite field, with that spectrum's dispersion.", "check_against_measurements": {"summary": "Against measurements on dense films and bulk glasses of oxides and oxynitrides, this method's mean error, and its root-mean-square error in a change, were: density 1% low and 5% (45 cases); Young's modulus 18% low and 21% (29 cases); index 1% high and 3% (34 cases); dielectric constant κ 3% low and 37% (76 cases); Tauc gap 13% low and 23% (31 cases, and 1 with no value). Over amorphous materials of all sorts, they were 1% high and 2% for 50 bond lengths, and 1% high and 13% for 53 coordination numbers. No formation energy or thermal conductivity was compared.", "properties": {"density": {"bar": "met", "least_change_taken_as_resolved": "12%"}, "Young's modulus": {"bar": "missed, with an error in a change of 21% (23% among films), against a bar of 11% and 64% for predicting no change", "least_change_taken_as_resolved": "26%"}, "refractive index": {"bar": "missed, with an error in a change of 4.1% among films, against a bar of 3.5% and 19% for predicting no change", "least_change_taken_as_resolved": "7%"}, "dielectric constant κ": {"bar": "missed, with an error in a change of 37% (45% among films), against a bar of 15% and 90% for predicting no change", "least_change_taken_as_resolved": "57%"}, "Tauc gap": {"bar": "missed, with an error in a change of 23%, against a bar of 9% and 39% for predicting no change", "least_change_taken_as_resolved": "26%"}, "mean bond length": {"bar": "missed, with an error in a change of 2.7% among films, against a bar of 2% and 22% for predicting no change", "least_change_taken_as_resolved": "4%"}, "mean coordination number": {"bar": "missed, with an error in a change of 13% (15% among films), against a bar of 10% and 69% for predicting no change", "least_change_taken_as_resolved": "17%"}}}, "atoms_in_the_cell": {"Hf": 7, "O": 68, "Si": 7, "Ta": 16}, "density_g_per_cm3": 6.492, "youngs_modulus_gpa": 95.853, "mean_coordination": 5.433, "mean_bond_length_angstrom": 1.936, "formation_energy_ev_per_atom": -3.126, "bulk_modulus_gpa": 68.542, "shear_modulus_gpa": 37.829, "failures": [], "structure_from_the_learned_potential": {"cubic_cell_side_angstrom": 11.185, "positions_angstrom": {"Hf": [[6.972, 7.735, 2.599], [2.897, 11.016, 1.86], [0.797, 1.093, 4.013], [10.198, 10.675, 9.137], [9.705, 3.306, 8.698], [3.359, 3.367, 3.946], [9.331, 9.501, 1.523]], "O": [[7.682, 2.909, 8.483], [0.639, 0.015, 8.167], [10.19, 1.373, 3.233], [4.487, 0.74, 7.487], [7.295, 9.929, 2.324], [8.823, 0.342, 1.082], [5.039, 4.444, 3.58], [10.974, 4.693, 9.276], [3.853, 6.058, 11.009], [4.232, 9.215, 6.072], [7.317, 5.926, 3.351], [11.158, 8.905, 4.485], [6.353, 5.462, 5.771], [9.807, 1.405, 9.807], [5.71, 4.363, 8.117], [2.279, 9.436, 0.715], [7.022, 1.928, 0.238], [2.038, 0.022, 5.607], [9.46, 7.156, 5.69], [0.524, 5.406, 6.988], [2.454, 2.052, 8.046], [8.896, 9.79, 5.388], [10.906, 2.51, 7.374], [8.95, 8.28, 3.271], [10.911, 8.167, 1.526], [6.182, 4.813, 10.953], [0.493, 8.867, 9.281], [1.25, 6.658, 10.785], [3.004, 9.526, 8.661], [1.301, 8.953, 6.7], [5.73, 7.044, 1.279], [2.01, 4.038, 10.503], [7.262, 3.521, 4.628], [3.005, 4.468, 8.2], [1.524, 2.472, 5.226], [8.915, 4.586, 7.03], [2.125, 7.073, 8.362], [8.829, 3.26, 1.994], [0.013, 2.163, 0.751], [6.039, 9.558, 8.5], [5.004, 2.427, 9.568], [8.093, 8.302, 0.574], [0.229, 6.195, 4.274], [2.455, 7.67, 4.67], [2.458, 5.032, 4.306], [8.781, 3.594, 10.583], [4.87, 0.173, 1.726], [0.902, 4.444, 1.563], [2.157, 6.777, 2.341], [9.96, 3.908, 4.643], [2.559, 1.076, 0.3], [10.625, 10.041, 11.146], [3.6, 9.931, 3.716], [3.282, 3.885, 1.618], [9.056, 0.02, 7.574], [2.205, 1.835, 2.693], [8.746, 9.147, 9.257], [6.161, 7.221, 9.943], [5.71, 8.271, 4.001], [6.145, 2.33, 6.499], [1.304, 10.528, 3.134], [3.9, 3.348, 5.963], [8.35, 1.251, 5.288], [4.625, 1.707, 4.082], [5.953, 10.707, 4.995], [6.574, 10.408, 10.958], [10.79, 0.466, 5.629], [7.156, 1.449, 3.057]], "Si": [[9.259, 0.072, 6.003], [1.699, 8.617, 8.201], [5.44, 6.272, 11.083], [1.807, 6.405, 3.908], [4.903, 9.5, 4.586], [9.616, 8.488, 4.743], [6.394, 4.946, 4.203]], "Ta": [[4.137, 2.92, 7.706], [6.236, 1.362, 4.792], [1.528, 5.339, 8.876], [2.281, 5.541, 0.933], [4.487, 10.141, 7.7], [6.681, 0.283, 1.409], [10.41, 5.48, 5.717], [6.575, 3.211, 10.07], [1.861, 2.766, 0.762], [1.135, 1.365, 6.945], [8.914, 2.638, 3.721], [0.79, 8.547, 0.09], [9.364, 2.124, 0.465], [7.024, 4.024, 6.836], [7.128, 8.874, 10.037], [1.753, 9.419, 4.872]]}}, "structure_relaxed_by_dft": {"cubic_cell_side_angstrom": 11.156, "positions_angstrom": {"Hf": [[6.965, 7.709, 2.572], [2.891, 10.976, 1.844], [0.791, 1.089, 3.989], [10.184, 10.652, 9.126], [9.685, 3.312, 8.661], [3.339, 3.346, 3.947], [9.31, 9.478, 1.536]], "O": [[7.677, 2.875, 8.424], [0.648, 0.015, 8.146], [10.151, 1.37, 3.222], [4.44, 0.748, 7.435], [7.281, 9.905, 2.332], [8.806, 0.343, 1.089], [5.015, 4.434, 3.587], [10.961, 4.68, 9.263], [3.825, 6.035, 10.95], [4.188, 9.189, 6.051], [7.315, 5.906, 3.346], [11.131, 8.895, 4.473], [6.329, 5.469, 5.77], [9.781, 1.413, 9.783], [5.717, 4.353, 8.13], [2.291, 9.392, 0.71], [7.034, 1.912, 0.224], [2.039, 0.041, 5.578], [9.435, 7.148, 5.704], [0.539, 5.399, 6.98], [2.434, 2.072, 8.046], [8.871, 9.777, 5.381], [10.872, 2.51, 7.334], [8.926, 8.252, 3.274], [10.876, 8.138, 1.535], [6.151, 4.786, 10.927], [0.48, 8.839, 9.256], [1.241, 6.626, 10.75], [2.997, 9.515, 8.651], [1.285, 8.935, 6.681], [5.699, 7.006, 1.279], [1.999, 4.02, 10.482], [7.225, 3.514, 4.642], [3.03, 4.466, 8.2], [1.526, 2.474, 5.203], [8.902, 4.592, 7.023], [2.134, 7.064, 8.337], [8.798, 3.277, 1.981], [0.01, 2.166, 0.753], [6.039, 9.545, 8.473], [5.012, 2.374, 9.528], [8.067, 8.27, 0.588], [0.221, 6.195, 4.248], [2.464, 7.646, 4.665], [2.444, 5.02, 4.277], [8.736, 3.607, 10.533], [4.861, 0.18, 1.724], [0.915, 4.42, 1.608], [2.139, 6.785, 2.321], [9.926, 3.905, 4.634], [2.539, 1.043, 0.273], [10.603, 10.021, 11.135], [3.59, 9.907, 3.696], [3.296, 3.867, 1.598], [9.034, 0.035, 7.573], [2.208, 1.818, 2.673], [8.752, 9.114, 9.235], [6.138, 7.196, 9.91], [5.696, 8.237, 3.976], [6.113, 2.316, 6.5], [1.291, 10.497, 3.108], [3.879, 3.344, 5.956], [8.323, 1.26, 5.282], [4.597, 1.688, 4.081], [5.94, 10.665, 4.991], [6.566, 10.366, 10.941], [10.767, 0.474, 5.612], [7.129, 1.466, 3.049]], "Si": [[9.234, 0.084, 5.998], [1.697, 8.607, 8.181], [5.414, 6.247, 11.043], [1.799, 6.398, 3.887], [4.887, 9.461, 4.574], [9.592, 8.471, 4.744], [6.37, 4.949, 4.204]], "Ta": [[4.139, 2.904, 7.703], [6.214, 1.355, 4.795], [1.539, 5.333, 8.859], [2.272, 5.515, 0.939], [4.478, 10.119, 7.68], [6.675, 0.292, 1.405], [10.394, 5.476, 5.705], [6.579, 3.208, 10.017], [1.874, 2.739, 0.759], [1.14, 1.368, 6.923], [8.877, 2.64, 3.706], [0.786, 8.514, 0.094], [9.329, 2.13, 0.455], [7.017, 4.018, 6.811], [7.121, 8.843, 10.001], [1.762, 9.396, 4.859]]}}, "run_times": ["melt and quench on the learned potential PET-MAD-S 1.6 (with VASP's single points, to correct its pressure), 6 runs (98 to 101 atoms): 5,928 to 7,051 s each on 4 vCPUs (AMD EPYC).", "r²SCAN+rVV10 relaxation in VASP, 6 runs (98 to 101 atoms): 376 to 1,154 s each on 16 vCPUs (AMD EPYC, Intel Xeon).", "r²SCAN response to a field in VASP, 4 runs (98 to 101 atoms): 1,609 to 3,126 s each on 16 vCPUs (AMD EPYC, Intel Xeon).", "r²SCAN response to a field in VASP (again, by damped steps, as the Born charges had missed their sum rule) (101 atoms): 1,996 s on 16 vCPUs (Intel Xeon).", "r²SCAN+rVV10 force constants in VASP, 4 runs (98 to 101 atoms): 703 to 1,153 s each on 16 vCPUs (AMD EPYC, Intel Xeon).", "r²SCAN+rVV10 elastic constants in VASP, 6 runs (98 to 101 atoms): 938 to 1,297 s each on 16 vCPUs (AMD EPYC, Intel Xeon).", "HSE06 levels in VASP, 4 runs (98 to 101 atoms): 173 to 264 s each on 16 vCPUs (AMD EPYC).", "r²SCAN optical spectrum in VASP, 4 runs (98 to 101 atoms): 646 to 1,151 s each on 16 vCPUs (AMD EPYC, Intel Xeon)."]}